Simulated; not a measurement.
{"formula": "C14H10Li2O6", "space_group": "P2_1/c", "property": "electric field gradients and quadrupole couplings", "method": {"name": "r²SCAN+rVV10", "program": "dft", "known_error": "In our tests on 74 crystals, 83 quadrupole couplings of various elements lay typically 10% from the measured ones, and within 25% four times in five, though small ones can be far off."}, "notes": ["The gradients are for atoms at rest. Vzz is the tensor's principal value of largest size. A coupling is the size of eQVzz/h, for the isotope's tabulated quadrupole moment Q (Stone, IAEA, INDC(NDS)-0833, 2021). A site's number counts its element's sites in the structure's order.", "Our tests had no ²H. Where water or a CH₃, NH₃ or NH₄ group turns, a measured coupling is an average, and can be far smaller.", "The remaining notes are on the crystal's structure and ground state.", "The gap in r²SCAN+rVV10 is typically 20 to 30% too narrow, by our tests."], "caution": "Some of these results are doubtful; see the notes after them.", "structure": {"cell": {"a": 8.031, "b": 5.059, "c": 14.655, "beta": 95.41}, "sites": [["Li", "4e", 0.007, 0.0421, 0.091], ["H", "4e", 0.0126, 0.1022, 0.3369], ["H", "4e", 0.0761, 0.7283, 0.7433], ["H", "4e", 0.2297, 0.0767, 0.5972], ["H", "4e", 0.2855, 0.1697, 0.288], ["H", "4e", 0.4071, 0.7208, 0.1974], ["C", "4e", 0.2838, 0.6663, 0.8779], ["C", "4e", 0.3206, 0.0295, 0.9959], ["C", "4e", 0.3635, 0.1069, 0.6053], ["C", "4e", 0.3644, 0.0362, 0.331], ["C", "4e", 0.3886, 0.6625, 0.4372], ["C", "4e", 0.4351, 0.1953, 0.0567], ["C", "4e", 0.4647, 0.5639, 0.161], ["O", "4e", 0.0537, 0.7365, 0.6767], ["O", "4e", 0.1226, 0.6878, 0.8645], ["O", "4e", 0.1663, 0.0596, 0.9991]], "relaxed_in": "r²SCAN+rVV10", "starting_structure": "a measured one from the Crystallography Open Database"}, "values": {"sites": {"Li": {"Vzz_1e21_V_per_m2": 0.168, "asymmetry": 0.76, "Vzz_axis": "at 70° to its shortest bond (to O)", "isotope": "7Li", "quadrupole_coupling_size_MHz": 0.162, "highest_NQR_line_MHz": 0.089}, "H1": {"Vzz_1e21_V_per_m2": 3.22, "asymmetry": 0.13, "isotope": "2H", "quadrupole_coupling_size_MHz": 0.222, "highest_NQR_line_MHz": 0.174}, "H2": {"Vzz_1e21_V_per_m2": 3.53, "asymmetry": 0.12, "isotope": "2H", "quadrupole_coupling_size_MHz": 0.244, "highest_NQR_line_MHz": 0.19}, "H3": {"Vzz_1e21_V_per_m2": 2.9, "asymmetry": 0.03, "isotope": "2H", "quadrupole_coupling_size_MHz": 0.201, "highest_NQR_line_MHz": 0.152}, "H4": {"Vzz_1e21_V_per_m2": 2.85, "asymmetry": 0.07, "isotope": "2H", "quadrupole_coupling_size_MHz": 0.197, "highest_NQR_line_MHz": 0.151}, "H5": {"Vzz_1e21_V_per_m2": 2.83, "asymmetry": 0.03, "isotope": "2H", "quadrupole_coupling_size_MHz": 0.196, "highest_NQR_line_MHz": 0.149}, "C1": {"Vzz_1e21_V_per_m2": 3.18, "asymmetry": 0.85}, "C2": {"Vzz_1e21_V_per_m2": 4.45, "asymmetry": 0.44}, "C3": {"Vzz_1e21_V_per_m2": 2.95, "asymmetry": 0.04}, "C4": {"Vzz_1e21_V_per_m2": 2.49, "asymmetry": 0.39}, "C5": {"Vzz_1e21_V_per_m2": 1.16, "asymmetry": 0.29}, "C6": {"Vzz_1e21_V_per_m2": 2.62, "asymmetry": 0.42}, "C7": {"Vzz_1e21_V_per_m2": 3.75, "asymmetry": 0.05}, "O1": {"Vzz_1e21_V_per_m2": -13.5, "asymmetry": 0.82, "isotope": "17O", "quadrupole_coupling_size_MHz": 8.33, "highest_NQR_line_MHz": 2.27}, "O2": {"Vzz_1e21_V_per_m2": -13.1, "asymmetry": 0.94, "isotope": "17O", "quadrupole_coupling_size_MHz": 8.12, "highest_NQR_line_MHz": 2.17}, "O3": {"Vzz_1e21_V_per_m2": -15.8, "asymmetry": 0.28, "isotope": "17O", "quadrupole_coupling_size_MHz": 9.79, "highest_NQR_line_MHz": 2.89}}}, "ground_state": {"method": "r²SCAN+rVV10", "program": "dft", "energy_above_hull_meV_per_atom": 166, "magnetic_order": "none"}, "notes_on_the_results": {"notes": ["Where the asymmetry is near 1, Vzz's sign and axis say little."]}, "run_times": {"this_property": ["r²SCAN+rVV10 single point with electric field gradients (64 atoms, 72 k-points): 21 s on 16 vCPUs (AMD EPYC)."]}}